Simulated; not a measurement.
{"formula": "Na3MnCr3S8", "space_group": "R-3m", "property": "band gap and magnetic moments under pressure", "method": {"name": "r²SCAN, from cells of slightly less and more volume with the shape and atoms relaxed, at 0 K", "program": "dft", "known_error": "In our tests of r²SCAN on nine mostly stiff crystals without moments, the gap's dE/d ln V was on average 1.0 eV from the measured one and its dE/dP 7 meV per GPa, though a soft crystal's error per GPa can be many times that, and those tests say nothing of a magnet's slopes."}, "notes": ["The remaining notes are on the crystal's structure and ground state.", "r²SCAN can choose the wrong magnetic order, or give one to a crystal that really has none."], "caution": "Some of these results are doubtful; see the notes after them.", "structure": {"cell": {"a": 7.044, "c": 19.684}, "sites": [["Na", "9d", 0.5, 0, 0.5], ["Mn", "3a", 0, 0, 0], ["Cr", "9e", 0.5, 0, 0], ["S", "6c", 0, 0, 0.2666], ["S", "18h", 0.1645, 0.8355, 0.0653]], "relaxed_in": "r²SCAN", "starting_structure": "a calculated one from the Alexandria database"}, "values": {"gap_slope_with_pressure_meV_per_GPa": -11.3, "gap_slope_with_log_volume_eV": 0.61, "least_direct_gap_slope_with_log_volume_eV": 1.5, "log_moment_slope_with_log_volume": 0.31, "hydrostatic_bulk_modulus_GPa": 53.9}, "ground_state": {"method": "r²SCAN", "program": "dft", "energy_above_hull_meV_per_atom": 0, "band_gap_eV": 0.67, "magnetic_order": "ferromagnetic", "kind_of_order_is_decided_in_this_method": false}, "notes_on_the_results": {"notes": ["With 2% less and more volume (steps of 0.02 in ln V), and the shape and atoms relaxed, in the same magnetic order, the pressure changes by +1.13 and −1.03 GPa, which is a bulk modulus of 53.9 GPa. Each 1% of volume changes a by 0.23% and c by 0.53%.", "The r²SCAN gap changes by −13 meV when squeezed and by +12 meV when stretched, so dE/d ln V is 0.61 eV and dE/dP is −11.3 meV per GPa.", "The least direct gap changes by −31 meV when squeezed and by +29 meV when stretched, so its dE/d ln V is 1.50 eV and its dE/dP is −27.9 meV per GPa.", "The integral of the spin density's size, which is 0.93 μB per atom, changes by −0.61% when squeezed and by +0.62% when stretched, so d ln m/d ln V is 0.31. The net moment doesn't change.", "A slope of under 1 eV in the volume is within the method's error, so even its sign is unsure.", "The remaining notes are on the crystal's structure and ground state.", "The magnetic order is undecided, since the lowest states are too close to rank with confidence.", "The gap depends on the order: in r²SCAN and on the same k-points, another state, with opposed spins and no net moment, has a gap that is 0.21 eV wider.", "Without a U, the gap in r²SCAN of a compound with moments on an open d shell can be several times too narrow."]}, "run_times": {"this_property": ["r²SCAN relaxation in a fixed cell, 5 runs (15 atoms, 162 k-points, spin-polarised): from 6 s (1 step) to 24 s (3 steps) on 16 vCPUs, summing to 86 s.", "r²SCAN single point with band energies, 3 runs (15 atoms, 162 k-points, spin-polarised): from 10 s to 14 s (both of those: bands at 15 k-points) on 16 vCPUs (Intel Xeon), summing to 36 s.", "Together these used 33 vCPU-minutes."]}}